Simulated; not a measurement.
{"formula": "BaAgZn2", "space_group": "R3m", "property": "electric field gradients and quadrupole couplings", "method": {"name": "r²SCAN", "program": "dft", "known_error": "In our tests on 74 crystals, 83 quadrupole couplings of various elements lay typically 10% from the measured ones, and within 25% four times in five, though small ones can be far off."}, "notes": ["The gradients are for atoms at rest. Vzz is the tensor's principal value of largest size. A coupling is the size of eQVzz/h, for the isotope's tabulated quadrupole moment Q (Stone, IAEA, INDC(NDS)-0833, 2021). A site's number counts its element's sites in the structure's order."], "caution": "Some of these results are doubtful; see the notes after them.", "values": {"sites": {"Ba": {"Vzz_1e21_V_per_m2": -12.5, "asymmetry": 0.0, "isotope": "137Ba", "quadrupole_coupling_size_MHz": 71.6, "highest_NQR_line_MHz": 35.8}, "Ag": {"Vzz_1e21_V_per_m2": 12.8, "asymmetry": 0.0}, "Zn1": {"Vzz_1e21_V_per_m2": 5.82, "asymmetry": 0.0, "Vzz_axis": "along c", "isotope": "67Zn", "quadrupole_coupling_size_MHz": 17.2, "highest_NQR_line_MHz": 5.15}, "Zn2": {"Vzz_1e21_V_per_m2": 6.59, "asymmetry": 0.0, "Vzz_axis": "along c", "isotope": "67Zn", "quadrupole_coupling_size_MHz": 19.5, "highest_NQR_line_MHz": 5.84}}}, "structure": {"cell": {"a": 4.511, "c": 17.442}, "sites": [["Ba", "3a", 0, 0, 0], ["Ag", "3a", 0, 0, 0.1915], ["Zn", "3a", 0, 0, 0.494], ["Zn", "3a", 0, 0, 0.8077]], "relaxed_in": "r²SCAN", "starting_structure": "a calculated one from the Alexandria database"}, "ground_state": {"method": "r²SCAN", "program": "dft", "energy_above_hull_meV_per_atom": 55, "magnetic_order": "none"}, "notes_on_the_results": {"notes": ["At Ba and Ag, a coarser mesh of k-points may change the gradient by up to a quarter, or by 0.04 × 10²¹ V/m² where it is small."]}, "run_times": {"this_property": ["r²SCAN single point with electric field gradients, 2 runs (4 atoms): 24 s (5,324 k-points) and 61 s (12,800 k-points) on 16 vCPUs (Intel Xeon)."]}}